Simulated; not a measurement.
{"formula": "RuGe", "space_group": "P2_13", "property": "the formation energy and the cohesive energy", "method": {"name": "the RPA on formation and cohesion, starting from the crystal as relaxed in r²SCAN", "program": "VASP 6.6.1", "as_run": ["VASP calculated the energy by the RPA, with exact exchange, on r²SCAN's orbitals, for the structure that r²SCAN relaxed, and moved no atom."], "by_quantity": ["formation energy, cohesive energy: RPA"], "in_general": "Exact exchange plus correlation in the random-phase approximation (RPA), on r²SCAN's orbitals, for the relaxed crystal, its elements and most free atoms, without vibrations. It takes metals and magnets. In our tests it missed 41 measured formation enthalpies by 0.05 eV per atom on average, and r²SCAN by 0.07. Twelve light insulators' cohesive energies were 0.1 to 0.4 eV per atom below the measurements in Goldzak et al. (2022). VASP gives the exchange and correlation energies. In a second check, our DFT code repeats them for the crystal and most elements, but no free atom. Our own scripts combine and extrapolate runs with several cutoffs, k-meshes, boxes and frozen cores.", "caveats": ["The error is judged from the changes with the k-mesh and from tests against a second program. The cohesive energy's error also has an allowance for the free atoms, which is largest, and partly a guess, for an open d shell. Both errors leave out the RPA's own error.", "The RPA's orbitals, r²SCAN's and not PBEsol's, were chosen here partly because they matched measured energies and volumes slightly better, in tests that may have included this crystal."]}, "notes": ["VASP calculated the energy by the RPA, with exact exchange, on r²SCAN's orbitals, for the structure that r²SCAN relaxed, and moved no atom.", "The exact exchange has a correction for the frozen outer core of Ge, from separate runs with and without those shells in the valence.", "The error is judged from the changes with the k-mesh and from tests against a second program. The cohesive energy's error also has an allowance for the free atoms, which is largest, and partly a guess, for an open d shell. Both errors leave out the RPA's own error. Between two forms of one formula the elements cancel, which usually leaves an error of 0.01 to 0.025 eV per atom. The calculations went as far as 64 k-points for RuGe, with reduced cutoffs on the finest mesh."], "values": {"formation_energy_by_the_RPA_in_eV_per_atom": -0.28, "cohesive_energy_by_the_RPA_in_eV_per_atom": 5.5}, "structure": {"cell": {"a": 4.854}, "sites": [["Ru", "4a", 0.3727, 0.3727, 0.3727], ["Ge", "4a", 0.6639, 0.6639, 0.6639]], "relaxed_in": "r²SCAN", "starting_structure": "a calculated one from the Materials Project"}, "notes_on_the_results": {"notes": ["Formation energy by the RPA: −0.28 ± 0.03 eV per atom, from hcp Ru (space group P6_3/mmc) and Ge (space group Fd-3m), whose energies were found beforehand. Solid Ru and Ge are as r²SCAN+rVV10 relaxed them.", "r²SCAN itself gives a formation energy of −0.264 eV per atom.", "Cohesive energy by the RPA: 5.50 ± 0.14 eV per atom, from free atoms, without zero-point motion. For comparison, it gives 6.6 ± 0.3 for hcp Ru and 3.87 for Ge, in eV per atom.", "r²SCAN itself gives a cohesive energy of 5.35 eV per atom. On the same structure as the RPA, exact exchange alone gives 0.5 eV per atom."], "on_the_method": {"uncertainty_of_the_calculation": {"formation energy": "0.03 eV per atom", "cohesive energy": "0.14 eV per atom"}}}, "run_times": {"this_calculation": ["Choice of k-meshes: 1 s on 4 vCPUs (AMD EPYC).", "VASP, r²SCAN ground state (8 atoms, 12×12×12 k-mesh): 2.2 min on 16 vCPUs (AMD EPYC).", "VASP, RPA@r²SCAN total energy with its ground state (8 atoms, 2×2×2 k-mesh, 460 eV cutoff, all bands, 307 eV response cutoff): 20 min on 32 vCPUs (AMD EPYC).", "VASP, EXX@r²SCAN energy with its ground state, 2 runs (8 atoms, 2×2×2 k-mesh): 29 to 41 s each on 16 vCPUs.", "VASP, RPA@r²SCAN total energy at reduced cutoffs with its ground state (8 atoms, 2×2×2 k-mesh, 380 eV cutoff, bands to 220 eV, 150 eV response cutoff): 3.1 min on 16 vCPUs (Intel Xeon).", "VASP, RPA@r²SCAN total energy at reduced cutoffs with its ground state, 2 runs (8 atoms, 380 eV cutoff, bands to 220 eV, 150 eV response cutoff): 3.9 min (3×3×3 k-mesh) and 18 min (4×4×4 k-mesh) on 32 vCPUs (AMD EPYC).", "Together these used 24 vCPU-hours."]}}